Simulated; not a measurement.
{"formula": "Ta2MoCo", "space_group": "P4/mmm", "property": "plasma frequency and Fermi velocity", "method": {"name": "r²SCAN", "program": "The DFT code and BoltzTraP2 26.3.1", "known_error": "In our tests on 28 metals, its plasma frequencies missed the measured ones by 13% in the median and were mostly too high, most of all in the magnets Fe and FeSn, at 1.7 and 2.6 times the measured."}, "notes": ["BoltzTraP2 interpolated the bands from 5324 irreducible k-points. The sums over the Fermi surface are at 300 K, without spin–orbit coupling. The plasma frequency is Drude's, unscreened. All electrons are taken to have one mean free path λ, which isn't calculated. Correlations that make electrons heavier are left out.", "These are the figures of the magnetic order that is given, and can change much with that order.", "The remaining notes are on the crystal's structure and ground state.", "r²SCAN puts the magnetic metals Cr, Fe and Co too low in energy beside many of their compounds, so one that has been made can seem unstable, most of all where that element is among its competing phases.", "r²SCAN can give a metal moments that are too large, or that the real one lacks, and can choose the wrong order."], "values": {"plasma_frequency_eV": 4.46, "rms_fermi_velocity_1e5_m_per_s": 4.65, "resistivity_times_mean_free_path_1e-16_ohm_m2": 12.9, "lowest_plasma_frequency_eV": 4.45, "highest_plasma_frequency_eV": 4.48, "resistivity_times_mean_free_path_along_best_axis_1e-16_ohm_m2": 12.8, "resistivity_times_mean_free_path_along_worst_axis_1e-16_ohm_m2": 13.2, "spin_polarisation_of_current_percent": 31}, "structure": {"cell": {"a": 3.186, "c": 6.157}, "sites": [["Ta", "2g", 0, 0, 0.2544], ["Mo", "1c", 0.5, 0.5, 0], ["Co", "1d", 0.5, 0.5, 0.5]], "relaxed_in": "r²SCAN", "starting_structure": "a calculated one from the Alexandria database"}, "ground_state": {"method": "r²SCAN", "program": "dft", "energy_above_hull_meV_per_atom": 30, "magnetic_order": "ferromagnetic"}, "notes_on_the_results": {"notes": ["The plasma frequency is 4.45 eV in the ab plane and 4.48 along c, with a root mean square of 4.46.", "The resistivity times λ is 12.8 × 10⁻¹⁶ Ω m² in the ab plane and 13.2 along c, with a harmonic mean of 12.9.", "The mean plasma frequency is 3.61 eV for the majority spin and 2.62 eV for the minority spin, which add in squares. In these sums the two spins have 0.44 and 0.11 states per eV and atom, with root-mean-square velocities of 4.20 and 6.15 × 10⁵ m/s. With one relaxation time, the current's spin polarisation is 31%, in favour of the majority spin."]}, "run_times": {"this_property": ["r²SCAN single point with band energies, 14 runs (4 atoms, 3,600 k-points, spin-polarised): from 9 s (bands at 1,065 k-points) to 25 s (bands at 960 k-points) on 16 vCPUs, summing to 3.1 min.", "BoltzTraP2, band interpolation and Boltzmann transport, 4 runs (4 atoms, 9 bands): from 11 s (126 irreducible k-points) to 37 s (1,920 irreducible k-points) on 4 vCPUs (Intel Xeon), summing to 78 s.", "BoltzTraP2, band interpolation and Boltzmann transport (4 atoms, 9 bands, 5,324 irreducible k-points): 2.1 min on 32 vCPUs (AMD EPYC).", "Together these used 2.0 vCPU-hours."]}}